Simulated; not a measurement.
{"formula": "La3CdAlS7", "space_group": "P6_3", "property": "effective masses", "method": {"name": "r²SCAN without spin–orbit coupling or phonons, as the bare bands' conductivity masses, averaged over each edge's carriers at 300 K", "program": "The DFT code and BoltzTraP2 26.3.1", "known_error": "In our tests against HSE06 with spin–orbit coupling, r²SCAN's mean masses were 8% off for the electrons of 12 semiconductors and 13% off for the holes of nine, which were mostly too light."}, "notes": ["A carrier's mass is the harmonic mean over directions.", "The distance to the next band is the least at one k-point, among the states within 0.1 eV of the edge.", "The remaining notes are on the crystal's structure and ground state.", "The gap in r²SCAN is typically 20 to 30% too narrow, by our tests."], "values": {"electron_mass_mₑ": 1.3, "electron_masses_by_direction_mₑ": {"in the ab plane": 1.0, "along c": 2.4}, "electron_density_of_states_mass_mₑ": 2.0, "effective_density_of_conduction_states_at_300_K_per_cm3": 6.9e+19, "conduction_bottom_at": "K", "distance_to_the_next_conduction_band_eV": 0.2, "hole_mass_mₑ": 2.4, "hole_masses_by_direction_mₑ": {"in the ab plane": 2.8, "along c": 1.8}, "hole_density_of_states_mass_mₑ": 4.0, "effective_density_of_valence_states_at_300_K_per_cm3": 2e+20, "valence_top_at": "M", "distance_to_the_next_valence_band_eV": 0.0}, "structure": {"cell": {"a": 10.26, "c": 6.2}, "sites": [["La", "6c", 0.1405, 0.3775, 0], ["Cd", "2a", 0, 0, 0.2839], ["Al", "2b", "1/3", "2/3", 0.4206], ["S", "2b", "1/3", "2/3", 0.7811], ["S", "6c", 0.095, 0.2481, 0.5484], ["S", "6c", 0.1037, 0.5825, 0.273]], "relaxed_in": "r²SCAN", "starting_structure": "a calculated one from the Materials Project"}, "ground_state": {"method": "r²SCAN", "program": "dft", "energy_above_hull_meV_per_atom": 10, "magnetic_order": "none"}, "run_times": {"this_property": ["r²SCAN single point with band energies, 5 runs (24 atoms, 36 k-points): from 19 s (bands at 16 k-points) to 2.3 min (bands at 320 k-points) on 16 vCPUs, summing to 7.0 min.", "BoltzTraP2, band interpolation and Boltzmann transport (24 atoms, 10 bands, 257 irreducible k-points): 4 s on 4 vCPUs (Intel Xeon).", "Together these used 1.9 vCPU-hours."]}}